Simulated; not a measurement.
{"formula": "Rb7NaSi8", "space_group": "Pa-3", "property": "band gap under pressure", "method": {"name": "r²SCAN, from cells of slightly less and more volume with the shape and atoms relaxed, at 0 K", "program": "dft", "known_error": "In our tests of r²SCAN on nine mostly stiff crystals without moments, the gap's dE/d ln V was on average 1.0 eV from the measured one and its dE/dP 7 meV per GPa, though a soft crystal's error per GPa can be many times that."}, "notes": ["The remaining notes are on the crystal's structure and ground state.", "The gap in r²SCAN is typically 20 to 30% too narrow, by our tests."], "structure": {"cell": {"a": 13.074}, "sites": [["Rb", "4a", 0, 0, 0], ["Rb", "24d", 0.042, 0.2254, 0.3132], ["Na", "4b", 0.5, 0.5, 0.5], ["Si", "8c", 0.3017, 0.3017, 0.3017], ["Si", "24d", 0.0616, 0.7013, 0.9231]], "relaxed_in": "r²SCAN", "starting_structure": "a calculated one from the Materials Project"}, "values": {"gap_slope_with_pressure_meV_per_GPa": 139, "gap_slope_with_log_volume_eV": -2.22, "least_direct_gap_slope_with_log_volume_eV": -2.38, "hydrostatic_bulk_modulus_GPa": 16.0}, "ground_state": {"method": "r²SCAN", "program": "dft", "energy_above_hull_meV_per_atom": 0, "band_gap_eV": 2.07, "magnetic_order": "none"}, "notes_on_the_results": {"notes": ["With 2% less and more volume (steps of 0.02 in ln V), and the shape and atoms relaxed, the pressure changes by +0.34 and −0.30 GPa, which is a bulk modulus of 16.0 GPa.", "The r²SCAN gap changes by +43 meV when squeezed and by −46 meV when stretched, so dE/d ln V is −2.22 eV and dE/dP is 138.9 meV per GPa.", "The least direct gap changes by +47 meV when squeezed and by −48 meV when stretched, so its dE/d ln V is −2.38 eV and its dE/dP is 148.4 meV per GPa."]}, "run_times": {"this_property": ["r²SCAN relaxation in a fixed cell, 3 runs (64 atoms, 3×3×3 k-mesh): from 19 s (1 step) to 40 s (4 steps) on 16 vCPUs (AMD EPYC), summing to 84 s.", "r²SCAN single point with band energies, 3 runs (64 atoms, 4 k-points, bands at 26 k-points): 46 to 53 s each on 16 vCPUs (AMD EPYC), summing to 2.5 min.", "Together these used 62 vCPU-minutes."]}}